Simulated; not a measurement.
{"formula": "NaLiSnF6", "space_group": "P-31c", "property": "Bader charges", "method": {"name": "r²SCAN, with Bader's analysis of the density", "program": "our DFT code", "known_error": "In our tests on over 100 crystals, our DFT code's and VASP's mean charges of an element differed by 0.01 e in the median, and by about 0.3 e at most, in perchlorates, where our DFT code's match a calculation with all the electrons."}, "notes": ["A Bader charge is not an oxidation state: in a salt it's usually smaller, and in an alloy it also counts how the atoms share the space.", "Our own script averages the atoms' charges, and gives any maximum of the density on a bond between two like atoms of a non-metal or metalloid to those atoms.", "The values leave out spin–orbit coupling.", "The remaining notes are on the crystal's structure and ground state.", "The gap of a halide in r²SCAN is typically 25 to 35% too narrow, by our tests."], "values": {"mean_charges_e": {"Na": 0.92, "Li": 0.92, "Sn": 2.83, "F": -0.78}, "mean_basin_volumes_Å3": {"Na": 8.4, "Li": 2.9, "Sn": 9.3, "F": 15.9}}, "structure": {"cell": {"a": 5.239, "c": 9.75}, "sites": [["Na", "2b", 0, 0, 0], ["Li", "2c", "1/3", "2/3", 0.25], ["Sn", "2d", "2/3", "1/3", 0.25], ["F", "12i", 0.0078, 0.362, 0.6392]], "relaxed_in": "r²SCAN", "starting_structure": "a calculated one from the Alexandria database"}, "ground_state": {"method": "r²SCAN", "program": "our DFT code", "energy_above_hull_meV_per_atom": 17, "magnetic_order": "none"}, "run_times": {"this_property": ["Our DFT code, r²SCAN single point with Bader charges (18 atoms, 196 k-points): 17 s on 4 vCPUs (Intel Xeon)."]}}